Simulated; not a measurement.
{"formula": "SrZr4(AsO4)6", "space_group": "R-3", "property": "electronic permittivity and Born charges", "method": {"name": "HSE06 perturbation theory, with the ions held, on the structure from r²SCAN", "program": "dft", "known_error": "In our tests of HSE06 on 19 crystals without moments, the electronic permittivity was typically 2% from the measured one, and at worst 35% too low."}, "notes": ["The indices and the reflectance, at normal incidence, hold well below the gap and above the vibrations, and the polarisability is by Clausius and Mossotti's relation. A single permittivity is a mean over directions, and the single index and the reflectance follow from the mean electronic permittivity. The principal indices are listed lowest first, and the birefringence is their spread.", "Tensors have x along a and y in the plane of a and b, and a Born tensor is that of the atom at its site's listed position, with a row for each direction of the field. An element's sites are numbered in the structure's order.", "The structure's stability wasn't tested in HSE06.", "The remaining notes are on the crystal's structure and ground state.", "The gap in r²SCAN is typically 20 to 30% too narrow, by our tests."], "structure": {"cell": {"a": 8.992, "c": 24.056}, "sites": [["Sr", "3a", 0, 0, 0], ["Zr", "6c", 0, 0, 0.1469], ["Zr", "6c", 0, 0, 0.3561], ["As", "18f", 0.0073, 0.287, 0.7477], ["O", "18f", 0.0131, 0.1811, 0.0862], ["O", "18f", 0.0019, 0.8111, 0.192], ["O", "18f", 0.0727, 0.2191, 0.4016], ["O", "18f", 0.0805, 0.216, 0.696]], "relaxed_in": "r²SCAN", "starting_structure": "a calculated one from the Materials Project"}, "values": {"electronic_permittivity": 2.91, "refractive_index": 1.71, "principal_refractive_indices": [1.704, 1.704, 1.707], "birefringence": 0.002, "reflectance_below_the_gap": 0.068, "electronic_polarisability_Å3_per_formula_unit": 52.1, "electronic_permittivity_tensor": [[2.9, 0, 0], [0, 2.9, 0], [0, 0, 2.91]], "born_charges_e": [{"site": "Sr", "mean": 2.6, "tensor": [[2.33, -0.08, 0], [0.08, 2.33, 0], [0, 0, 3.14]]}, {"site": "Zr1", "mean": 5.65, "tensor": [[5.37, -0.23, 0], [0.23, 5.37, 0], [0, 0, 6.2]]}, {"site": "Zr2", "mean": 5.62, "tensor": [[5.8, -0.81, 0], [0.81, 5.8, 0], [0, 0, 5.25]]}, {"site": "As", "mean": 4.02, "tensor": [[4.03, 0.16, 0.48], [-0.57, 4.18, -0.16], [0.63, 0.45, 3.85]]}, {"site": "O1", "mean": -2.12, "tensor": [[-1.97, 1.05, -0.39], [1.0, -2.4, 0.63], [-0.48, 0.78, -2.01]]}, {"site": "O2", "mean": -2.06, "tensor": [[-1.38, 0.62, -0.71], [0.7, -2.34, 1.26], [-0.75, 1.15, -2.47]]}, {"site": "O3", "mean": -2.09, "tensor": [[-1.43, 0.82, 0.4], [0.82, -3.28, -1.1], [0.48, -1.15, -1.58]]}, {"site": "O4", "mean": -1.93, "tensor": [[-1.44, 0.48, 0.51], [0.46, -2.21, -0.95], [0.47, -0.97, -2.13]]}]}, "ground_state": {"method": "r²SCAN", "program": "dft", "energy_above_hull_meV_per_atom": 0, "magnetic_order": "none"}, "run_times": {"this_property": ["HSE06 single point (35 atoms, 9 k-points): 23 s on 16 vCPUs (AMD EPYC).", "HSE06 DFPT permittivity and Born charges with their ground state (35 atoms, 9 k-points, further k-points of its own for the field's response): 1.9 min on 32 vCPUs (AMD EPYC).", "Together these used 65 vCPU-minutes."]}}